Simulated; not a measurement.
{"formula": "AgBi2F12", "space_group": "P-1", "property": "refractive index and optical absorption", "method": {"name": "r²SCAN+rVV10 by independent particles, moved to HSE06's gap, without excitons, local fields, phonons or spin–orbit coupling", "program": "dft", "known_error": "We have no test on magnets, and in our tests on 54 other crystals with direct gaps over 1.2 eV, it missed the refractive index measured below the gap by 3% on average."}, "notes": ["The onsets share the error of HSE06's gap. We have no test on such magnets, and in our tests on 44 magnetic insulators of 3d metals HSE06 missed the measured gap by 0.7 eV on average.", "The remaining notes are on the crystal's structure and ground state.", "Without a U, the gap in r²SCAN+rVV10 of a compound with moments on an open d shell can be several times too narrow.", "r²SCAN+rVV10 can choose the wrong magnetic order, or give one to a crystal that really has none."], "caution": "Some of these results are doubtful; see the notes after them.", "values": {"refractive_index_at_long_wavelengths": 1.69, "electronic_permittivity": 2.86, "refractive_index_at_589_nm": 1.74, "refractive_index_at_589_nm_by_polarisation": {"at 20° from c": 1.69, "at 29° from a": 1.75, "at 44° from b": 1.79}, "birefringence_at_long_wavelengths": 0.08, "birefringence_at_589_nm": 0.106, "abbe_number": 14, "onset_of_direct_absorption_at_1_per_μm_eV": 2.93, "onset_above_band_gap_eV": 0.07, "onset_of_direct_absorption_at_10_per_μm_eV": 3.18, "direct_absorption_at_589_nm_per_μm": 0, "efficiency_of_an_ideal_solar_cell_0.5_μm_thick_by_direct_absorption_percent": 3.1}, "structure": {"cell": {"a": 5.022, "b": 5.487, "c": 8.683, "alpha": 76.92, "beta": 89.77, "gamma": 66.97}, "sites": [["Ag", "1a", 0, 0, 0], ["Bi", "2i", 0.2297, 0.5286, 0.719], ["F", "2i", 0.1843, 0.2378, 0.2784], ["F", "2i", 0.1663, 0.2659, 0.6169], ["F", "2i", 0.1941, 0.2817, 0.9347], ["F", "2i", 0.2968, 0.7497, 0.8711], ["F", "2i", 0.3142, 0.7602, 0.5342], ["F", "2i", 0.3459, 0.7023, 0.2204]], "relaxed_in": "r²SCAN+rVV10", "starting_structure": "a measured one from the Crystallography Open Database"}, "ground_state": {"method": "r²SCAN+rVV10", "program": "dft", "energy_above_hull_meV_per_atom": 0, "magnetic_order": "antiferromagnetic"}, "notes_on_the_results": {"notes": ["Every transition is moved up by 1.80 eV, which makes the least direct gap 2.93 eV, as in HSE06. The band gap in HSE06 is 2.86 eV, and without phonons nothing is absorbed between the two.", "The transition across r²SCAN+rVV10's least direct gap is weak: its Kane energy 2|p|²/m is 0.02 eV, as a mean over polarisations. No transition at that point up to 3.0 eV higher has a mean Kane energy of 1 eV.", "Some polarisation reaches 1 per μm at 2.93 eV, but from 3.45 to 3.87 eV none does, and only at 4.03 eV do they all.", "Up to 10 eV, the mean ε₂, smoothed, has 5 peaks, of which the lowest in energy and the most prominent are 0.49 at 3.2 eV, 2.0 at 4.9 eV, 2.5 at 5.9 eV and 2.9 at 9.1 eV.", "Sunlight (AM1.5G) offers 2.7 mA/cm² above the band gap of 2.86 eV, of which a film 500 nm thick on a mirror, with no reflection at its front, absorbs 1.3. With only the radiative loss of a perfect absorber with that gap, a film's efficiency would be 3.1%. That is as uncertain as the absorption near the edge.", "The shift exceeds the gap that it corrects, so the strength of the absorption near the edge is uncertain. Where that absorption is strong, the index is uncertain too, even at long wavelengths. In a magnet one shift for all transitions is crude, and those within an ion's own shell, which colour many such crystals, are missing. Local fields would lower the index and the absorption most for light polarised perpendicular to its layers. In our tests on four layered semiconductors, that index less the one within the layers was 0.2 to 0.6 too high, so a large birefringence may be half the real one, and a small one many times too small or of the wrong sign. If p, d or f levels of Bi form a band edge, spin–orbit coupling mixes them, which can brighten a weak or forbidden transition, though not one that parity forbids, and can shrink the spread between polarisations.", "A weaker band lies below the main absorption, and the onset at 1 per μm may be either's.", "The remaining notes are on the crystal's structure and ground state.", "Its volume ends 6% smaller than in the measured structure from which it began. The calculation leaves out thermal and zero-point expansion."]}, "run_times": {"this_property": ["HSE06 single point with band energies (30 atoms, 18 k-points, bands at 3 k-points, spin-polarised): 5.1 min on 16 vCPUs (AMD EPYC).", "r²SCAN+rVV10 single point with independent-particle optics, 2 runs (30 atoms, 96 k-points, spin-polarised): 44 s (1 k-point for the optics, 39 empty bands) and 20 min (91 empty bands) on 16 vCPUs (AMD EPYC).", "Together these used 7.0 vCPU-hours."]}}